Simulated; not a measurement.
{"formula": "BaMnBiF", "space_group": "P4/nmm", "property": "infrared spectrum", "method": {"name": "r²SCAN+rVV10, from the harmonic vibrations at Γ and the Born charges, with those charges from Berry phases, and with the electronic permittivity in PBEsol+U (U = 3.9 eV on Mn)", "program": "dft", "known_error": "In our tests of r²SCAN on 200 measured infrared and Raman lines of 41 crystals, half of the frequencies were within 1.6% and nine in ten within 7%, soft ones worst, but no intensity was compared with a measurement; none of those tests was on a magnet."}, "notes": ["By symmetry, the optical modes are 2A1g + 2B1g + 4Eg, seen in Raman spectra alone; and 3A2u + 3Eu, seen in infrared spectra alone.", "Only a few kinds of bond are examined in naming a mode's motion, so it may also stretch others.", "The lines are at their harmonic, transverse frequencies. Stability away from Γ wasn't calculated. Intensities are areas, averaged over directions and for a mole of the formula as it's written. A relative one has the largest as 100, and is null where symmetry forbids the line. Brackets give the direction of the field that is absorbed. Only the main shares of the kinetic energy are given.", "The values leave out spin–orbit coupling.", "The remaining notes are on the crystal's structure and ground state.", "Without spin–orbit coupling, the gap in r²SCAN+rVV10 of a compound of Pb, Bi or Po can be far wider than the real one, as it is in PbTe and Bi₂Te₃.", "With spin–orbit coupling a gap in r²SCAN+rVV10 is usually too narrow, so it needn't be nearer the real one than the gap without.", "r²SCAN+rVV10 can choose the wrong magnetic order, or give one to a crystal that really has none."], "caution": "Some of these results are doubtful; see the notes after them.", "structure": {"origin_choice": 2, "cell": {"a": 4.526, "c": 9.79}, "sites": [["Ba", "2c", 0.25, 0.25, 0.358], ["Mn", "2a", 0.75, 0.25, 0], ["Bi", "2c", 0.25, 0.25, 0.8259], ["F", "2b", 0.75, 0.25, 0.5]], "relaxed_in": "r²SCAN+rVV10", "starting_structure": "a calculated one from the Open Quantum Materials Database"}, "values": {"infrared_active_lines": 6, "strongest_line_cm-1": 238, "its_intensity_km_per_mol": 421, "total_intensity_km_per_mol": 988, "highest_polar_longitudinal_frequency_cm-1": 310, "lines": [{"frequency_cm-1": 57, "symmetry": "Eg", "relative_intensity": null, "raman_active": true, "kinetic_energy": "Bi 76%"}, {"frequency_cm-1": 65, "symmetry": "A2u (∥ c)", "relative_intensity": 8, "raman_active": false, "kinetic_energy": "Ba 61%, Bi 32%"}, {"frequency_cm-1": 66, "symmetry": "Eu (⊥ c)", "relative_intensity": 6, "raman_active": false, "kinetic_energy": "Ba 56%, Bi 27%"}, {"frequency_cm-1": 92, "symmetry": "A1g", "relative_intensity": null, "raman_active": true, "kinetic_energy": "Bi 87%"}, {"frequency_cm-1": 94, "symmetry": "Eg", "relative_intensity": null, "raman_active": true, "kinetic_energy": "Ba 87%"}, {"frequency_cm-1": 121, "symmetry": "A1g", "relative_intensity": null, "raman_active": true, "kinetic_energy": "Ba 87%"}, {"frequency_cm-1": 153, "symmetry": "B1g", "relative_intensity": null, "raman_active": true, "kinetic_energy": "Mn 100%", "motion": "stretches Mn–Bi"}, {"frequency_cm-1": 158, "symmetry": "Eu (⊥ c)", "relative_intensity": 27, "raman_active": false, "kinetic_energy": "Mn 76%, Bi 23%", "motion": "stretches Mn–Bi"}, {"frequency_cm-1": 162, "symmetry": "Eg", "relative_intensity": null, "raman_active": true, "kinetic_energy": "Mn 83%, Bi 16%", "motion": "stretches Mn–Bi"}, {"frequency_cm-1": 192, "symmetry": "A2u (∥ c)", "relative_intensity": 11, "raman_active": false, "kinetic_energy": "Mn 78%, Bi 16%", "motion": "stretches Mn–Bi"}, {"frequency_cm-1": 200, "symmetry": "B1g", "relative_intensity": null, "raman_active": true, "kinetic_energy": "F 100%", "motion": "stretches Ba–F"}, {"frequency_cm-1": 204, "symmetry": "Eu (⊥ c)", "relative_intensity": 83, "raman_active": false, "kinetic_energy": "F 89%", "motion": "stretches Ba–F"}, {"frequency_cm-1": 232, "symmetry": "Eg", "relative_intensity": null, "raman_active": true, "kinetic_energy": "F 98%", "motion": "stretches Ba–F"}, {"frequency_cm-1": 238, "symmetry": "A2u (∥ c)", "relative_intensity": 100, "raman_active": false, "kinetic_energy": "F 87%", "motion": "stretches Ba–F"}]}, "ground_state": {"method": "r²SCAN+rVV10", "program": "dft", "energy_above_hull_meV_per_atom": 0, "magnetic_order": "antiferromagnetic"}, "notes_on_the_results": {"notes": ["HSE06 gave no electronic permittivity. The response to a field didn't converge with the k-points of our usual mesh, and no finer one was run. So PBEsol stood in for HSE06, with a U of 3.9 eV on Mn. In our tests PBEsol+U's value was 8 to 34% above HSE06's in seven magnets, and 81% in one with a narrow gap, so it doesn't compare well with another crystal's in HSE06.", "The second strongest line, at 204 cm⁻¹, is 83% as strong as the strongest, so a small error could make them change places.", "The Born charges, as means over directions and each element's atoms, are 3.08 for Ba, 0.96 for Mn, −2.05 for Bi and −1.98 for F. A line's dipole needn't follow from the mean Born charges, since their principal values run from 0.21 to 1.33 for Mn, from −2.48 to −1.19 for Bi and from −2.77 to −1.59 for F."]}, "run_times": {"this_property": ["r²SCAN+rVV10 finite-difference Γ-point phonons with their ground state (16 atoms, 64 k-points, spin-polarised): 11 min on 16 vCPUs (AMD EPYC).", "r²SCAN+rVV10 single point with Berry-phase polarisation, 11 runs (16 atoms, 128 k-points, spin-polarised): 1.9 to 4.6 min each on 16 vCPUs (AMD EPYC), summing to 42 min.", "HSE06 single point (16 atoms, 32 k-points, spin-polarised): 42 s on 16 vCPUs (AMD EPYC).", "HSE06 DFPT permittivity and Born charges with their ground state (16 atoms, 32 k-points, spin-polarised): 25 min on 32 vCPUs (AMD EPYC).", "PBEsol+U single point, 2 runs (16 atoms, spin-polarised): 15 s (32 k-points) and 20 s (98 k-points) on 4 vCPUs (AMD EPYC).", "PBEsol+U single point with band energies (16 atoms, 98 k-points, bands at 64 k-points, spin-polarised): 29 s on 16 vCPUs (AMD EPYC).", "PBEsol+U single point with band energies, 5 runs (16 atoms, 98 k-points, spin-polarised): from 21 s to 25 s (both of those: bands at 9 k-points) on 4 vCPUs (AMD EPYC), summing to 1.9 min.", "PBEsol+U DFPT permittivity and Born charges with their ground state (16 atoms, 64 k-points, 784-point k-mesh for the field's response in a reduced basis, spin-polarised): 4.7 min on 16 vCPUs (AMD EPYC).", "Together these used 29 vCPU-hours."]}}